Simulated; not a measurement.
{"formula": "Co(OH)2", "space_group": "C2/m", "property": "relaxed structure and formation energy", "method": {"name": "r²SCAN+U+rVV10 (U = 2.3 eV on Co)", "program": "dft", "known_error": "On oxides and halides with a U in our tests, it missed measured formation enthalpies by 0.03 eV per atom and volumes by 2% on average. Its competing phases and elements may have used any of our builds. Put on one zero, their energies agreed within 0.13 meV per atom in nine of ten, but about one magnetic run in fifty ended in another state."}, "notes": ["A learned potential took the relaxation's first steps, and DFT finished it. No distortion of lower symmetry was looked for, except any that an order of spins or orbitals brings, so the crystal may be unstable against one.", "The hull is built from a list of measured and predicted phases of these elements, in the same method. Most of those were relaxed by a learned potential and then loosely by DFT, which in a few left the potential's cell as it was.", "The energies of the metals with a U, and of O₂, F₂ and Cl₂, each have a shift that is fitted to measured formation enthalpies.", "The formation energy leaves out zero-point energy, which matters with so much hydrogen.", "The formation energy is relative to Co's fitted energy, O₂'s fitted energy and H₂ molecules.", "The relaxed crystal is itself among the listed phases, one from the Materials Project.", "Its gap is called direct or indirect in the zone of the magnetic cell, which is twice as large as the crystal's primitive cell and folds its bands.", "In our tests on oxides, the gap in r²SCAN with a U missed measured ones by 0.5 eV on average, and was about as often too wide as too narrow.", "r²SCAN+U+rVV10 can choose the wrong magnetic order, or give one to a crystal that really has none.", "With a U, an order of the d orbitals can distort a crystal far more than it really does."], "caution": "Some of these results are doubtful; see the notes after them.", "structure": {"cell": {"a": 5.503, "b": 3.165, "c": 4.53, "beta": 91.09}, "sites": [["Co", "2a", 0, 0, 0], ["O", "4i", 0.3349, 0, 0.7691], ["H", "4i", 0.3355, 0, 0.5563]], "relaxed_in": "r²SCAN+U+rVV10 (U = 2.3 eV on Co)", "before_relaxation": {"source": "a calculated one from the Materials Project", "space_group": "P-3m1", "cell": {"a": 3.21, "c": 4.779}, "sites": [["Co", "1a", 0, 0, 0], ["O", "2d", "1/3", "2/3", 0.2195], ["H", "2d", "1/3", "2/3", 0.4233]]}}, "values": {"formation_energy_eV_per_atom": -1.152, "energy_above_hull_meV_per_atom": 0, "band_gap_eV": 3.2, "gap_is_direct": true, "least_direct_gap_eV": 3.2, "density_g_per_cm3": 3.91, "volume_Å3_per_atom": 7.89, "magnetic_order": "antiferromagnetic", "kind_of_order_is_decided_in_this_method": true, "net_moment_μB_per_formula_unit": 0.0, "dimensions_of_bonding": 2, "is_polar": false, "nearest_neighbours_Å": {"O–H": 0.96, "Co–O": 2.09}, "neighbours": {"Co": "6 O (4 at 2.09 and 2 at 2.14 Å) [CoO₆ octahedron, angles 82 to 98°]", "O": "1 H at 0.96 Å and 3 Co (2 at 2.09 and 1 at 2.14 Å)", "H": "1 O at 0.96 Å, facing 2 O at 2.35 Å (O–H···O 128°)"}, "shortest_distances_of_other_pairs_Å": {"Co–Co": 3.16}, "lowest_mixture_of_other_formulas": [{"formula": "H2O", "space_group": "R-3", "share_of_atoms": 0.6, "formation_energy_eV_per_atom": -1.085, "structure_is_from": "the Materials Project"}, {"formula": "CoO", "space_group": "Fm-3m", "share_of_atoms": 0.4, "formation_energy_eV_per_atom": -1.216, "structure_is_from": "the Materials Project"}], "energy_above_that_mixture_meV_per_atom": -14}, "measured": ["The measured enthalpy of formation is −1.122 eV per atom, at 298 K, by solution and precipitation calorimetry, for the crystal whose published structure has space group P-3m1 (Gedansky et al., Journal of Chemical and Engineering Data, 1967).", "The measured highest infrared-active phonon that isn't an LO mode is 3630 cm⁻¹, at 295 K, by infrared spectroscopy, for the crystal whose published structure has space group P-3m1 (quoted by Mockenhaupt, thesis, 1999).", "A measured enthalpy of formation is usually for about 298 K, and from the elements in their standard states. It includes zero-point motion and the heat that the compound and its elements take up from 0 K, which a calculated formation energy leaves out.", "Measured on Co(OH)2 (β, C6 type, P-3m1): density 3.81 g/cm³.", "Measured on Co(OH)2 (P-3m1): formation enthalpy -539.7 kJ/mol (298 K).", "Measured on Co(OH)2 (P-3m1): formation enthalpy -539.7 kJ/mol (298 K, pink form).", "Measured on Co(OH)2 (P-3m1): formation enthalpy -129.3 kcal/mol, or -1.121 eV/atom (298 K)."], "notes_on_the_results": {"notes": ["The crystal's relaxation began in space group P-3m1 with 5 atoms in the primitive cell, and didn't keep that symmetry.", "Through its 6 O, Co shares edges with 6 Co.", "The strongest bonds, judged by their lengths, form layers, and the shortest contact between those is H–H at 1.89 Å. Between atoms other than H it is O–O at 3.04 Å.", "No other structure of this formula was found to lie lower.", "Occupations of the d shells' natural orbitals, out of 1 for each spin, with U = 2.3 eV on Co: Co, majority 1.00 × 5 and minority 0.99 × 2, 0.12, 0.10, 0.03.", "The electrons with a U may settle in several states, and this is the lowest that a search found in this cell. The orbitals with a U have less symmetry than the starting structure, and the atoms were free to follow."]}, "run_times": {"relaxation_and_ground_state": ["r²SCAN+U+rVV10 single point (5 atoms, 240 k-points, spin-polarised): 3 s on 4 vCPUs (AMD EPYC 9R45).", "r²SCAN+U+rVV10 search for the lowest filling of the orbitals, 3 runs (spin-polarised, light settings): from 5 s (10 atoms, 30 k-points) to 33 s (5 atoms, 64 k-points) on 4 vCPUs, summing to 58 s.", "r²SCAN+U+rVV10 single point, 21 runs: from 3 s (5 atoms, 245 k-points, spin-polarised) to 9 s (10 atoms, 120 k-points, spin-polarised, light settings) on 4 vCPUs, summing to 2.3 min.", "r²SCAN+U+rVV10 single point, 2 runs (20 atoms, spin-polarised, light settings): 8 s (60 k-points) and 9 s (64 k-points) on 16 vCPUs.", "r²SCAN+U+rVV10 relaxation, 6 runs (spin-polarised): from 11 s (5 atoms, 245 k-points, 2 steps) to 39 s (10 atoms, 480 k-points, 2 steps) on 4 vCPUs, summing to 2.5 min.", "r²SCAN+U+rVV10 single point with band energies, 2 runs (10 atoms, 480 k-points, spin-polarised): 13 s (bands at 5 k-points) and 22 s (bands at 215 k-points) on 4 vCPUs (Intel Xeon 6975P-C).", "Together these used 30 vCPU-minutes."]}}